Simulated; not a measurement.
{"formula": "Hg3Se2Br2", "space_group": "C2/m", "property": "the gap and the moments in a hybrid functional", "method": {"name": "a hybrid functional, starting from the crystal as relaxed in r²SCAN+rVV10", "program": "dft", "settings": {"hybrid": "PBE0"}, "run_in": "PBE0", "as_run": ["The DFT code calculated the crystal as relaxed in r²SCAN+rVV10, with no atom moved, in PBE0, which has 25% exact exchange at every range, with the rest of exchange and correlation from PBE."], "in_general": "Bands and any moments are made self-consistent in the hybrid from the ground state's magnetic order, with atoms held and without spin–orbit coupling. The less a crystal screens, the more exact exchange it needs. In our tests against 125 nonmagnetic solids' measured gaps, HSE06 was mostly nearer where PBE0 gave under 5 eV, which averaged 0.5 too wide. PBE0 was nearer above. Beyond 6.5 eV both fell short. The DFT code gives the levels and the moments, and our own scripts find the band edges among them."}, "notes": ["The DFT code calculated the crystal as relaxed in r²SCAN+rVV10, with no atom moved, in PBE0, which has 25% exact exchange at every range, with the rest of exchange and correlation from PBE."], "structure": {"cell": {"a": 17.515, "b": 9.339, "c": 9.889, "beta": 90.53}, "sites": [["Hg", "4e", 0.25, 0.25, 0], ["Hg", "4g", 0, 0.2382, 0], ["Hg", "4i", 0.2262, 0, 0.2842], ["Hg", "4i", 0.4723, 0, 0.7263], ["Hg", "8j", 0.1231, 0.224, 0.7044], ["Se", "8j", 0.0202, 0.232, 0.2535], ["Se", "8j", 0.2334, 0.268, 0.2538], ["Br", "4i", 0.1173, 0, 0.5057], ["Br", "4i", 0.1272, 0, 0.9764], ["Br", "4i", 0.3762, 0, 0.4718], ["Br", "4i", 0.3768, 0, 0.0259]], "relaxed_in": "r²SCAN+rVV10", "starting_structure": "a measured one from the Crystallography Open Database"}, "values": {"band_gap_by_PBE0_in_eV": 2.98}, "notes_on_the_results": {"notes": ["Band gap (PBE0): 2.98 eV, indirect, from the zone-boundary point k = (1, 0, 0) to Γ. The least direct gap is 3.10 eV, at Γ. r²SCAN+rVV10's own gap is 1.75 eV, and its least direct gap is 1.85 eV. Here k is in the reciprocal axes of the conventional cell."]}, "run_times": {"this_calculation": ["PBE0 single point with band energies (28 atoms, 15 k-points, bands at 5 k-points): 3.1 min on 32 vCPUs (AMD EPYC)."]}}